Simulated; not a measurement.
{"series": "Si2H6* + F* → SiH3SiH2* + HF* on PtSi(011)", "what_changes": "the layer that covers the face", "about": "These values are gathered from the members' own records, and the series may have further members that aren't given here. A pair of members is compared in the methods that have both. The methods disagree on it if two put it in opposite orders, each by more than any stated margin, and it's otherwise too close to tell if one is within that margin. Signs are counted likewise. A percentage is null where the mean size is within the margin. Agreement between methods doesn't show that they're right.", "quantities": [{"quantity": "the top above the reactants, in eV", "methods_and_checks": ["Plane-wave PAW DFT. rev-vdW-DF2 made the structures and vibrations, from starts that learned potentials proposed, and r²SCAN+rVV10, optB88-vdW and RPBE are single points on those structures. optB88-vdW is close kin to rev-vdW-DF2, so their agreement shows little. RPBE has no dispersion, so it binds large fragments too weakly, to the slab and to each other. A star marks what is adsorbed. Energies are electronic, with no zero-point energy unless they say so. PET-MAD ran with D3 dispersion. A covered cell keeps its whole layer, and no barrier to getting through that is counted. Against 15 barriers of small molecules on Ru, Rh, Ir and NiAl, derived from measurements (three are those of functionals that match molecular beams, one of them RPBE), the mean absolute error was 0.41 eV (46% of the mean size) in rev-vdW-DF2, 0.50 (55%) in r²SCAN+rVV10, 0.35 (39%) in optB88-vdW and 0.16 (18%) in RPBE. On average rev-vdW-DF2 put the 7 from the gas 0.56 eV (77%) too low, the 5 splittings on the surface 0.29 eV (31%) too low and the 3 recombinations 0.28 eV (22%) too high. In rev-vdW-DF2, 29 differences between them of over 0.2 eV (0.87 on average) were 58% off, and 86% had the right sign. So rev-vdW-DF2 missed our pass mark (0.2 eV and 25%, with differences under 50% off and 85% right in sign). RPBE met it. Trends between faces are barely tested. No measured case had a halogen, a precursor or a large ligand, or was on Mo or a silicide. That check is of clean faces. Among spectators only two values were checked, water's binding among O on Ru and CO's barrier to burning among O on Rh (with 0.44 of a layer, against the measured 0.5), and the mean absolute error was 0.18 eV (20% of the mean size) in rev-vdW-DF2, 0.33 (37%) in r²SCAN+rVV10, 0.18 (21%) in optB88-vdW and 0.27 (30%) in RPBE. These are too few for a pass."], "members": [{"member": "none", "note": "On the lowest proposed path DFT couldn't converge this step's saddle, so the barrier is only an estimate, which may be too high or too low.", "r²SCAN+rVV10": 1.07, "optB88-vdW": 1.27, "RPBE": 1.29}, {"member": "F*, 8 in the cell, or 5.1 a nm²", "note": "On the lowest proposed path DFT couldn't converge this step's saddle, so the barrier is only an estimate, which may be too high or too low. Its own record lists doubts.", "rev-vdW-DF2": 1.71, "r²SCAN+rVV10": 1.82, "optB88-vdW": 1.91, "RPBE": 2.17}]}]}